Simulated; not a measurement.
{"fragment": "MoO2Cl2", "formula": "MoO2Cl2", "covered_by": "Si*, 12 in the cell, or 10.7 a nm²", "face": "Mo(110)", "about": "Part of a network of reactions for the thermal atomic layer deposition of Mo on itself. The slab was cut from the crystal at rev-vdW-DF2's lattice (a = 3.149 Å), and is 6.7 Å thick, with its lowest 50% of atoms held. In rev-vdW-DF2's tests of this slab with Cl, CO and an adatom, a finer k-mesh than the energies' moved an energy of adsorption by up to 0.03 eV (1.5%), a wider cell (where the site was the same) by 0.02 eV (0.8%), and more held layers by 0.02 eV (0.9%), where the percentages are of those energies' mean size. ", "method": "Plane-wave PAW DFT in our DFT code. rev-vdW-DF2 made the structures and vibrations, from starts that learned potentials proposed, and r²SCAN+rVV10, optB88-vdW and RPBE are single points on those structures. optB88-vdW is close kin to rev-vdW-DF2, so their agreement shows little. RPBE has no dispersion, so it binds large fragments too weakly, to the slab and to each other. A star marks what is adsorbed. Energies are electronic, with no zero-point energy unless they say so. PET-MAD ran with D3 dispersion. The slab is Mo64, with its lowest 32 atoms held, in a cell of 1.12 nm² by 25 Å, with a dipole correction. Its k-mesh is 2×2 shifted for structures and 3×3 for energies, which are extrapolated from a Gaussian smearing of 0.2 eV. Each energy had a search for lower electronic states. rev-vdW-DF2's also tested for a magnet, and the other methods have spin only where it found one. In a bond or a structure the slab's atoms are marked (s) and the layer's (l), and z is from the slab's highest atom under the layer alone. Atoms count as bonded within 1.22 times the sum of their covalent radii plus 0.1 Å, and hollows of different stacking aren't told apart. Wavenumbers are with the slab held still, so by the reduced mass the stretch of a bond to one of its atoms is too low, by up to about half where that atom is much the lighter. The layer is held still too, so the stretch of a heavy atom's bond to one of its light atoms can be several times too low. The layer serves as the surface. Its atoms stay near their places in the lowest arrangement found in which all touch the slab, and none of the slab's moves by over about 1.8 Å. Each energy is taken against that layer alone. Whatever the equation names is added to the whole layer. Whether such a layer would form, or last at a process's temperature, isn't tested here.", "the_layer_alone_in_rev-vdW-DF2": {"copies_by_their_bonds": {"Si to 4 Mo": 8, "Si to 3 Mo": 4}, "contacts_of_bonding_length_between_copies": {"Si–Si": 12}}, "known_errors": ["Against 9 binding energies of H, O and small molecules on Ru, Rh and Ir, derived from measurements, the mean absolute error was 0.33 eV (29% of the mean size) in rev-vdW-DF2, 0.49 (43%) in r²SCAN+rVV10, 0.33 (29%) in optB88-vdW and 0.29 (25%) in RPBE. In rev-vdW-DF2, all of them were too strong. RPBE's error is mostly that of NH₃ and two alkanes, which it binds too weakly or not at all. In rev-vdW-DF2, 7 differences between them of over 0.2 eV (0.61 on average) were 25% off, and 100% had the right sign. So rev-vdW-DF2 missed our pass mark (0.2 eV and 25%, with differences under 50% off and 85% right in sign). Trends between faces are barely tested. No measured case had a halogen, a precursor or a large ligand, or was on Mo or a compound.", "In all 26 whole reactions that were checked against tabulated enthalpies (of metal halides, carbonyls and RuO₄), all four methods put the way from the gaseous precursor to the film too far uphill, by a mean 1.6 to 1.9 eV a molecule (47% to 57% of the mean size). Their spread doesn't show this error, and how it's shared among the steps is unknown.", "That check is of clean faces. Among spectators only two values were checked, water's binding among O on Ru and CO's barrier to burning among O on Rh (with 0.44 of a layer, against the measured 0.5), and the mean absolute error was 0.18 eV (20% of the mean size) in rev-vdW-DF2, 0.33 (37%) in r²SCAN+rVV10, 0.18 (21%) in optB88-vdW and 0.27 (30%) in RPBE. These are too few for a pass.", "A lower arrangement may exist. A fragment that is no step's reactant has seldom had such a start.", "Of 161 random states and tops on covered faces, a search twice as long from another seed found one lower by over 0.1 eV for 29 (18%), by 1.12 eV at most, and only a higher one for 25. It found one for 1 of the 2 that had none.", "In 14 random cases with no spin in the narrower cells, VASP's r²SCAN+rVV10 gave the saddles' heights over their two ends within 0.008 eV of this program's on average (1.0% of their mean size), and 0.04 eV at worst."], "search": "The learned potential PET-MAD relaxed 64 starts, and then 32 changes to the lowest. The starts brought the free molecule down onto the layer, and as that could bond its centre to the surface, 48 more were docked. Another learned potential relaxed the lowest again, with more starts. DFT relaxed 5 of the proposed structures.", "reaction": "MoO2Cl2(g) → MoO2Cl2*", "its_energy_eV": {"covered": {"rev-vdW-DF2": -2.1, "r²SCAN+rVV10": -2.71, "optB88-vdW": -2.15, "RPBE": -0.86, "range": "1.85 eV, 95% of their mean size (0.61 eV without RPBE)", "signs": "agree"}, "clean": {"rev-vdW-DF2": -4.99, "r²SCAN+rVV10": -5.57, "optB88-vdW": -4.94, "RPBE": -2.88}}, "rise_from_the_clean_face_eV": {"rev-vdW-DF2": 2.89, "r²SCAN+rVV10": 2.86, "optB88-vdW": 2.79, "RPBE": 2.02, "range": "0.87 eV, 33% of their mean size (0.10 eV without RPBE)", "signs": "agree"}, "in_rev-vdW-DF2": {"bonded": "Mo to 2 Si; Cl to 1 Si; O to 1 Si", "bonded_on_the_clean_face": "Mo to 4 Mo; Cl to 3 Mo; Cl to 2 Mo; O to 3 Mo; O to 2 Mo", "bonds_to_the_slab_Å": {"Mo1–Si(l)": [2.54, 3.1], "Cl3–Si(l)": [2.19], "O4–Si(l)": [1.65]}, "own_bonds_Å": {"Mo1–Cl2": 2.33, "Mo1–Cl3": 2.6, "Mo1–O4": 1.95, "Mo1–O5": 1.67}, "bader_charge_e": -1.4, "bader_charges_e": {"Mo1": 1.85, "Cl2": -0.53, "Cl3": -0.67, "O4": -1.34, "O5": -0.7}, "work_function_eV": {"the_layer_alone": 5.19, "with_it": 5.49}, "moment_of_the_cell_μB": 0.82, "structure_Å": "Mo1 0.00 0.00 3.99; Cl2 -1.35 -1.86 4.37; Cl3 -2.30 1.22 3.93; O4 1.41 -1.20 3.40; O5 0.59 0.82 5.32; Si(l) 0.42 1.53 2.01; Si(l) 1.59 -1.49 1.79; Si(l) -2.32 1.09 1.74"}, "doubts": ["Some of these results are doubtful; see the notes after them."], "notes_on_the_results": {"doubts": ["In rev-vdW-DF2 1 of 5 starts of MoO2Cl2* didn't stay as they were. The lowest of those became MoO2Cl* + Cl*, 0.23 eV above the given state, which may be short-lived.", "On PET-MAD 51 of 64 starts of MoO2Cl2* on the clean face broke up, so it may split as it lands. Its state is only the lowest that stayed whole."]}, "run_times": ["a search for a fragment's layers with the learned potential PET-MAD (89 atoms): 1,412 s on 16 vCPUs (AMD EPYC).", "anneals by molecular dynamics, and relaxations with a learned potential, and not DFT (76 atoms): 113 s on one shared H100.", "relaxations with a learned potential, and not DFT, 2 runs (76 to 81 atoms): 1 to 13 s each on one shared H100.", "rev-vdW-DF2 relaxation of a slab in our DFT code, 10 runs (76 to 81 atoms): 47 to 312 s each on 16 vCPUs (AMD EPYC, Intel Xeon).", "rev-vdW-DF2 single point on a slab in our DFT code, with a search for lower electronic states, 4 runs (76 to 81 atoms): 22 to 363 s each on 16 vCPUs (AMD EPYC).", "a search for a fragment's poses with the learned potential PET-MAD (81 atoms): 422 s on 16 vCPUs (AMD EPYC).", "r²SCAN+rVV10 single point on a slab in our DFT code, with a search for lower electronic states, 2 runs (76 to 81 atoms): 166 to 444 s each on 16 vCPUs (AMD EPYC).", "optB88-vdW single point on a slab in our DFT code, with a search for lower electronic states, 2 runs (76 to 81 atoms): 41 to 274 s each on 16 vCPUs (AMD EPYC).", "RPBE single point on a slab in our DFT code, with a search for lower electronic states, 2 runs (76 to 81 atoms): 73 to 178 s each on 16 vCPUs (AMD EPYC, Intel Xeon).", "rev-vdW-DF2 force constants of an adsorbate by finite differences in our DFT code (81 atoms): 627 s on 16 vCPUs (AMD EPYC)."]}